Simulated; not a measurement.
{"material": "Fm-3m Th(100) on Pm-3m TmMg(100)", "family": "joints between two conductors", "design": {"substrate": "TmMg", "film": "Th", "fit": 1}, "method": "One abrupt interface between two stoichiometric slabs in vacuum, at 0 K, with the film strained to the substrate. Indices are on the axes of each space group's standard setting. Each crystal was relaxed beforehand in r²SCAN+rVV10 in VASP. The learned potential PET-MAD ranked its faces and endings, and with D3 chose the arrangement, and but for magnetic metals and some other magnets set the film's thinning and inner displacements and each slab's far face, which DFT holds as they are. r²SCAN+rVV10 in our DFT code (PAW, 480 eV, dipole correction) relaxed up to 6 Å on each side of the interface, and the same atoms of each slab alone, for up to three pairs of endings. The values are those of the pair with the highest work of separation less the cost of its two cuts, which is the potential's less what the bare slabs gain in DFT.", "check_against_measurements": {"summary": "The works were compared with published values for 30 pairs. The 6 pairs of solid elements, whose values rest on estimated surface energies, were 0.27 J/m² off (root mean square), but the 24 of a metal on a carbide, nitride or boride, mostly measured as liquid drops and then raised by 28% (the median by which the solid metals' calculated surface energies exceed their liquids' measured surface tensions), were 1.3 J/m² too high on average, and their differences hardly beat predicting none (1.15 against 1.26 J/m²). The work functions of 41 faces, nearly all of elements, were 0.31 eV off, and 0.11 eV too low on average. Works between other compounds, and the distance, are unchecked. About a fifth of the library was added after this comparison: most of its magnets, ordered alloys and semimetals, every crystal of over 24 atoms, and those with Pr, Nd or a noble gas.", "properties": {"work of separation": {"bar": "missed, with an error in a change of 1.18 J/m², against a bar of 0.45 and 1.44 for predicting no change", "least_change_taken_as_resolved": "1.45 J/m²"}, "contact potential": {"bar": "missed, with an error in a change of 0.41 eV, against a bar of 0.30 and 0.82 for predicting no change", "least_change_taken_as_resolved": "0.45 eV"}}}, "known_limit": "Where our DFT code holds a lanthanide's 4f shell in the core, it uses pslibrary's PAW files with an added f projector. That projector was set by agreement with VASP, so a repeat in VASP isn't wholly independent.", "warnings": ["The 4f electrons of Tm are held in the core, as for a trivalent atom, by pslibrary's PAW files with an added f projector that was set by agreement with VASP.", "Nothing tests how far the two crystals would react in time, or whether this interface could be grown. Other faces, endings or oxygen contents can give very different values."], "substrate": {"formula": "TmMg", "space_group": "Pm-3m", "lattice_lengths_A": [3.736, 3.736, 3.736], "face": "(100)", "cells_in_the_ending": 1, "outer_planes_before_relaxing": "Tm, Mg at 1.9 Å", "on_the_relaxed_bare_face": "each element's outermost atom lies at a depth of 0.0 Å for Tm and 1.8 Å for Mg", "bare_work_function_eV": 3.14}, "film": {"formula": "Th", "space_group": "Fm-3m", "lattice_lengths_A": [5.022, 5.022, 5.022], "face": "(100)", "cells_in_the_ending": 1, "outer_planes_before_relaxing": "Th, Th at 2.5 Å", "note": "The lattice lengths are the unstrained crystal's, and the bare levels the strained film's.", "bare_work_function_eV": 3.57}, "fit": "10 cells of Th(100) on 9 of TmMg(100), with [021] along [010], in 125.6 Å² and 122 atoms; the film is strained by −0.2% and −0.2% in the plane and +0.9% along its normal", "values": {"work_of_separation_J_per_m2": 2.0, "shortest_distance_across_A": 3.24, "contact_potential_eV": 0.43}, "standard_errors": {}, "definitions": {"work_of_separation_J_per_m2": "The energy to part the interface into two relaxed slabs, with the film still strained.", "shortest_distance_across_A": "The shortest distance between an atom of the substrate and one of the film.", "contact_potential_eV": "The film's work function less the substrate's, on the bare faces that join."}, "search": ["the learned potential PET-MAD, with D3's dispersion, relaxed 32 placings of 2 pairs of endings, and has a work of separation of 1.93 J/m² for this one", "TmMg ends, before relaxing and in one cell of its face, in Tm, Mg at 1.9 Å", "the potential has no spin, and was given Y in place of Tm"], "other_endings": ["in the same DFT with TmMg ending in Mg, Tm at 1.9 Å, which ranks 0.50 J/m² behind: contact potential +0.02 eV and work of separation 1.52 J/m², with a bare work function of 3.55 eV for TmMg and Th–Mg nearest across (its joined cell's furthest atom, of Th, moved 0.47 Å)"], "bonding": "shortest distance across 3.24 Å (Th–Tm, the film's atom first); contacts within 1.17 times their covalent radii and 0.7 Å of both atoms' shortest: Th–Tm 22.3 per nm² at 3.24–3.98 Å", "structure": {"cell_A": [[11.208, 0.0, 0.0], [0.0, 11.208, 0.0], [0.0, 0.0, 40.32]], "symbols": "Mg Tm Mg Tm Mg Tm Mg Tm Mg Tm Mg Tm Mg Tm Mg Tm Mg Tm Mg Tm Mg Tm Mg Tm Mg Tm Mg Tm Mg Tm Mg Tm Mg Tm Mg Tm Mg Tm Mg Tm Mg Tm Mg Tm Mg Tm Mg Tm Mg Tm Mg Tm Mg Tm Mg Tm Mg Tm Mg Tm Mg Tm Mg Tm Mg Tm Mg Tm Mg Tm Mg Tm Th Th Th Th Th Th Th Th Th Th Th Th Th Th Th Th Th Th Th Th Th Th Th Th Th Th Th Th Th Th Th Th Th Th Th Th Th Th Th Th Th Th Th Th Th Th Th Th Th Th", "substrate_atoms": 72, "positions_from_the_learned_potential_A": [[1.87, 1.87, 7.2], [11.21, 0.0, 9.2], [1.87, 1.87, 11.14], [0.0, 0.0, 13.06], [1.87, 1.87, 14.92], [11.2, 11.2, 16.85], [1.78, 1.9, 18.81], [10.98, 0.09, 20.82], [1.87, 5.6, 7.2], [11.21, 3.74, 9.2], [1.87, 5.6, 11.14], [0.0, 3.74, 13.06], [1.87, 5.6, 14.92], [0.0, 3.76, 16.86], [1.92, 5.68, 18.85], [0.06, 3.88, 20.72], [1.87, 9.34, 7.2], [11.21, 7.47, 9.2], [1.87, 9.34, 11.14], [0.0, 7.47, 13.06], [1.87, 9.34, 14.92], [0.01, 7.48, 16.86], [1.83, 9.37, 18.8], [0.1, 7.63, 20.83], [5.6, 1.87, 7.2], [3.73, 0.0, 9.2], [5.61, 1.87, 11.14], [3.74, 0.0, 13.06], [5.6, 1.87, 14.92], [3.72, 0.01, 16.87], [5.59, 1.82, 18.82], [3.53, 0.06, 20.67], [5.6, 5.6, 7.2], [3.73, 3.74, 9.2], [5.61, 5.6, 11.14], [3.74, 3.74, 13.06], [5.6, 5.6, 14.92], [3.73, 3.73, 16.9], [5.64, 5.57, 18.84], [3.77, 3.75, 20.81], [5.6, 9.34, 7.2], [3.73, 7.47, 9.2], [5.61, 9.34, 11.14], [3.74, 7.47, 13.06], [5.6, 9.34, 14.92], [3.74, 7.47, 16.87], [5.61, 9.33, 18.75], [3.86, 7.58, 20.71], [9.34, 1.87, 7.2], [7.47, 0.0, 9.2], [9.34, 1.87, 11.14], [7.47, 0.0, 13.06], [9.34, 1.87, 14.92], [7.47, 11.2, 16.86], [9.35, 1.84, 18.75], [7.32, 10.99, 20.78], [9.34, 5.6, 7.2], [7.47, 3.74, 9.2], [9.34, 5.6, 11.14], [7.47, 3.74, 13.06], [9.34, 5.6, 14.92], [7.47, 3.73, 16.87], [9.41, 5.62, 18.79], [7.57, 3.58, 20.65], [9.34, 9.34, 7.2], [7.47, 7.47, 9.2], [9.34, 9.34, 11.14], [7.47, 7.47, 13.06], [9.34, 9.34, 14.92], [7.47, 7.46, 16.87], [9.34, 9.33, 18.8], [7.63, 7.32, 20.78], [3.68, 3.6, 33.12], [2.56, 1.35, 30.79], [3.68, 3.59, 28.42], [2.73, 1.15, 26.05], [3.68, 3.52, 24.05], [4.8, 0.24, 33.12], [3.68, 9.19, 30.79], [4.8, 0.22, 28.42], [3.68, 9.13, 26.04], [5.17, 0.69, 23.45], [5.92, 8.08, 33.12], [4.8, 5.83, 30.79], [5.92, 8.07, 28.42], [4.64, 5.93, 26.04], [5.76, 8.54, 23.44], [0.32, 2.48, 33.12], [10.41, 0.23, 30.79], [0.32, 2.46, 28.42], [10.5, 0.27, 25.92], [0.87, 2.07, 23.39], [1.44, 10.32, 33.12], [0.32, 8.07, 30.79], [1.44, 10.31, 28.42], [0.29, 7.92, 25.87], [1.82, 9.81, 23.31], [2.56, 6.96, 33.12], [1.44, 4.71, 30.79], [2.56, 6.95, 28.42], [1.31, 4.54, 26.04], [2.15, 6.31, 23.3], [8.17, 1.36, 33.12], [7.04, 10.32, 30.79], [8.16, 1.34, 28.42], [7.03, 10.44, 25.97], [8.59, 1.68, 23.4], [9.29, 9.2, 33.12], [8.16, 6.95, 30.79], [9.28, 9.19, 28.42], [7.98, 6.99, 25.93], [9.26, 9.3, 23.37], [10.41, 5.84, 33.12], [9.28, 3.59, 30.79], [10.4, 5.83, 28.42], [9.28, 3.68, 26.03], [9.85, 5.64, 23.33], [7.04, 4.72, 33.12], [5.92, 2.47, 30.79], [7.04, 4.71, 28.42], [6.11, 2.62, 26.03], [6.46, 5.13, 23.34]], "relaxed_positions_A": [[1.87, 1.87, 7.2], [11.21, 0.0, 9.2], [1.87, 1.87, 11.14], [0.0, 0.0, 13.06], [1.87, 1.87, 14.92], [11.2, 11.2, 16.72], [1.77, 1.89, 18.59], [10.99, 0.05, 20.55], [1.87, 5.6, 7.2], [11.21, 3.74, 9.2], [1.87, 5.6, 11.14], [0.0, 3.74, 13.06], [1.87, 5.6, 14.92], [-0.0, 3.75, 16.75], [1.89, 5.69, 18.6], [0.03, 3.9, 20.4], [1.87, 9.34, 7.2], [11.21, 7.47, 9.2], [1.87, 9.34, 11.14], [0.0, 7.47, 13.06], [1.87, 9.34, 14.92], [0.0, 7.47, 16.72], [1.82, 9.37, 18.57], [0.08, 7.64, 20.53], [5.6, 1.87, 7.2], [3.73, 0.0, 9.2], [5.61, 1.87, 11.14], [3.74, 0.0, 13.06], [5.6, 1.87, 14.92], [3.72, 0.0, 16.77], [5.61, 1.79, 18.62], [3.52, 0.03, 20.39], [5.6, 5.6, 7.2], [3.73, 3.74, 9.2], [5.61, 5.6, 11.14], [3.74, 3.74, 13.06], [5.6, 5.6, 14.92], [3.74, 3.73, 16.8], [5.67, 5.6, 18.63], [3.75, 3.75, 20.42], [5.6, 9.34, 7.2], [3.73, 7.47, 9.2], [5.61, 9.34, 11.14], [3.74, 7.47, 13.06], [5.6, 9.34, 14.92], [3.74, 7.48, 16.76], [5.62, 9.32, 18.57], [3.83, 7.56, 20.41], [9.34, 1.87, 7.2], [7.47, 0.0, 9.2], [9.34, 1.87, 11.14], [7.47, 0.0, 13.06], [9.34, 1.87, 14.92], [7.48, 11.2, 16.74], [9.33, 1.83, 18.57], [7.38, 10.98, 20.53], [9.34, 5.6, 7.2], [7.47, 3.74, 9.2], [9.34, 5.6, 11.14], [7.47, 3.74, 13.06], [9.34, 5.6, 14.92], [7.47, 3.73, 16.77], [9.39, 5.63, 18.57], [7.57, 3.6, 20.39], [9.34, 9.34, 7.2], [7.47, 7.47, 9.2], [9.34, 9.34, 11.14], [7.47, 7.47, 13.06], [9.34, 9.34, 14.92], [7.47, 7.47, 16.74], [9.34, 9.33, 18.57], [7.66, 7.35, 20.51], [3.71, 3.67, 32.9], [2.59, 1.42, 30.57], [3.71, 3.65, 28.2], [2.68, 1.28, 25.76], [3.7, 3.62, 23.67], [4.83, 0.3, 32.9], [3.71, 9.26, 30.57], [4.83, 0.29, 28.2], [3.7, 9.25, 25.75], [5.23, 0.88, 23.01], [5.95, 8.15, 32.9], [4.83, 5.9, 30.57], [5.95, 8.14, 28.2], [4.72, 6.01, 25.75], [5.77, 8.64, 23.04], [0.35, 2.55, 32.9], [10.43, 0.3, 30.57], [0.34, 2.53, 28.2], [10.56, 0.26, 25.62], [0.98, 2.11, 22.99], [1.47, 10.39, 32.9], [0.35, 8.14, 30.57], [1.47, 10.38, 28.2], [0.31, 8.01, 25.62], [1.75, 9.81, 22.95], [2.59, 7.03, 32.9], [1.47, 4.78, 30.57], [2.59, 7.02, 28.2], [1.34, 4.68, 25.76], [2.14, 6.31, 22.93], [8.19, 1.43, 32.9], [7.07, 10.38, 30.57], [8.19, 1.41, 28.2], [7.1, 10.5, 25.64], [8.68, 1.66, 23.03], [9.31, 9.27, 32.9], [8.19, 7.02, 30.57], [9.31, 9.26, 28.2], [8.07, 7.04, 25.64], [9.33, 9.29, 22.98], [10.44, 5.91, 32.9], [9.31, 3.66, 30.57], [10.43, 5.9, 28.2], [9.31, 3.66, 25.75], [9.85, 5.7, 22.96], [7.07, 4.79, 32.9], [5.95, 2.54, 30.57], [7.07, 4.78, 28.2], [6.08, 2.64, 25.75], [6.38, 5.23, 22.93]], "largest_force_eV_per_A": 0.076}, "run_times": ["structure search with the learned potential PET-MAD and D3 (122 atoms): 185 s on 16 vCPUs (AMD EPYC).", "r²SCAN+rVV10 relaxation of a slab in our DFT code, 4 runs (72 to 122 atoms): 67 to 2,653 s each on 16 vCPUs (AMD EPYC, Intel Xeon).", "r²SCAN+rVV10 single point of a slab in our DFT code, 2 runs (122 atoms): 428 to 572 s each on 60 vCPUs (Intel Xeon).", "r²SCAN+rVV10 single point of a slab in our DFT code, 2 runs (72 atoms): 47 to 159 s each on 16 vCPUs (AMD EPYC).", "r²SCAN+rVV10 relaxation of a slab in our DFT code (50 atoms): 247 s on 16 vCPUs (AMD EPYC).", "r²SCAN+rVV10 single point of a slab in our DFT code (50 atoms): 212 s on 16 vCPUs (AMD EPYC).", "a step, with no result as it stopped with an error, 4 runs: 705 to 915 s each on 16 vCPUs (AMD EPYC, Intel Xeon)."]}